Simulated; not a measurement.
{"series": "BH3* + F* → BH2* + HF* on Mo(321)", "what_changes": "the layer that covers the face", "about": "These values are gathered from the members' own records, and the series may have further members that aren't given here. A pair of members is compared in the methods that have both. The methods disagree on it if two put it in opposite orders, each by more than any stated margin, and it's otherwise too close to tell if one is within that margin. Signs are counted likewise. A percentage is null where the mean size is within the margin. Agreement between methods doesn't show that they're right.", "quantities": [{"quantity": "the top above the reactants, in eV", "methods_and_checks": ["Plane-wave PAW DFT. rev-vdW-DF2 made the structures and vibrations, from starts that learned potentials proposed, and r²SCAN+rVV10, optB88-vdW and RPBE are single points on those structures. optB88-vdW is close kin to rev-vdW-DF2, so their agreement shows little. RPBE has no dispersion, so it binds large fragments too weakly, to the slab and to each other. A star marks what is adsorbed. Energies are electronic, with no zero-point energy unless they say so. PET-MAD ran with D3 dispersion. A covered cell keeps its whole layer, and no barrier to getting through that is counted. Against 15 barriers of small molecules on Ru, Rh, Ir and NiAl, derived from measurements (three are those of functionals that match molecular beams, one of them RPBE), the mean absolute error was 0.41 eV (46% of the mean size) in rev-vdW-DF2, 0.50 (55%) in r²SCAN+rVV10, 0.35 (39%) in optB88-vdW and 0.16 (18%) in RPBE. On average rev-vdW-DF2 put the 7 from the gas 0.56 eV (77%) too low, the 5 splittings on the surface 0.29 eV (31%) too low and the 3 recombinations 0.28 eV (22%) too high. In rev-vdW-DF2, 29 differences between them of over 0.2 eV (0.87 on average) were 58% off, and 86% had the right sign. So rev-vdW-DF2 missed our pass mark (0.2 eV and 25%, with differences under 50% off and 85% right in sign). RPBE met it. Trends between faces are barely tested. No measured case had a halogen, a precursor or a large ligand, or was on Mo or a silicide. That check is of clean faces. Among spectators only two values were checked, water's binding among O on Ru and CO's barrier to burning among O on Rh (with 0.44 of a layer, against the measured 0.5), and the mean absolute error was 0.18 eV (20% of the mean size) in rev-vdW-DF2, 0.33 (37%) in r²SCAN+rVV10, 0.18 (21%) in optB88-vdW and 0.27 (30%) in RPBE. These are too few for a pass."], "members": [{"member": "none", "rev-vdW-DF2": 1.74, "r²SCAN+rVV10": 1.9, "optB88-vdW": 1.8, "RPBE": 1.73}, {"member": "F*, 12 in the cell, or 10.8 a nm²", "note": "Its own record lists doubts. ", "rev-vdW-DF2": 1.24, "r²SCAN+rVV10": 1.3, "optB88-vdW": 1.36, "RPBE": 1.15}], "agreement": {"margin": 0.05, "all methods but RPBE": {"on_each_member's_sign": {"agree": 2, "disagree": 0}, "on_each_pair's_order": {"agree": 1, "disagree": 0}}, "all methods": {"on_each_member's_sign": {"agree": 2, "disagree": 0}, "on_each_pair's_order": {"agree": 1, "disagree": 0}}, "r²SCAN+rVV10 against rev-vdW-DF2": {"on_each_member's_sign": {"agree": 2, "disagree": 0}, "on_each_pair's_order": {"agree": 1, "disagree": 0}, "mean_difference": 0.11, "mean_absolute_difference_as_percent_of_the_mean_size": 7.4, "mean_absolute_difference_in_changes_between_members_as_percent_of_their_mean_size": 20.0}, "optB88-vdW against rev-vdW-DF2": {"on_each_member's_sign": {"agree": 2, "disagree": 0}, "on_each_pair's_order": {"agree": 1, "disagree": 0}, "mean_difference": 0.09, "mean_absolute_difference_as_percent_of_the_mean_size": 6.0, "mean_absolute_difference_in_changes_between_members_as_percent_of_their_mean_size": 12.0}, "RPBE against rev-vdW-DF2": {"on_each_member's_sign": {"agree": 2, "disagree": 0}, "on_each_pair's_order": {"agree": 1, "disagree": 0}, "mean_difference": -0.05, "mean_absolute_difference_as_percent_of_the_mean_size": 3.4, "mean_absolute_difference_in_changes_between_members_as_percent_of_their_mean_size": 16.0}}}]}